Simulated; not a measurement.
{"formula": "SrCa2", "space_group": "I4/mmm", "property": "magnetic ground state among collinear orders", "method": {"name": "r²SCAN", "program": "dft", "known_error": "On metals with no moment on V to Ni or in an f shell in our tests, it told rightly whether a magnet has a net moment or is an antiferromagnet in 4 of 7, gave moments to 7 of 18 that have no magnetic order, and made weak magnets' moments several times too large. Its competing phases and elements may have used any of our builds. Put on one zero, their energies agreed within 0.13 meV per atom in nine of ten, but about one magnetic run in fifty ended in another state."}, "caution": "Some of these results are doubtful; see the notes after them.", "values": {"magnetic_order": "ferromagnetic", "kind_of_order_is_decided_in_this_method": false, "net_moment_μB_per_formula_unit": 0.17, "magnetisation_T": 0.014, "spin_polarisation_at_fermi_level_percent": -6, "list_of_orders": [{"order": "parallel spins", "energy_meV_per_magnetic_atom": 0}, {"order": "no moments", "energy_meV_per_magnetic_atom": 0.9}]}, "structure": {"cell": {"a": 4.075, "c": 17.132}, "sites": [["Sr", "2a", 0, 0, 0], ["Ca", "4e", 0, 0, 0.3277]], "relaxed_in": "r²SCAN", "starting_structure": "a calculated one from the Alexandria database"}, "ground_state": {"method": "r²SCAN", "program": "dft", "energy_above_hull_meV_per_atom": 22}, "notes_on_the_results": {"notes": ["By their coarse meshes of k-points, the list's energies can be several meV off.", "The polarisation is averaged over about 0.1 eV, and is negative since it favours the minority spin.", "The magnetic order is undecided, since the lowest states are too close to rank with confidence. The values are for one of them. The moment lies between the atoms. DFT often gives a metal weak moments that the real one lacks, so this one's may not be real.", "This is the lowest state found from five collinear starts. The list's distances and energies, per Sr or Ca atom, are from rougher runs with fewer k-points, on the structure relaxed from parallel spins. With the two compared states relaxed and with the full k-points, the best other state lies 0.1 meV per Sr or Ca atom higher."]}}